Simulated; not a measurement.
{"formula": "Rb4CdPu3S8", "space_group": "R-3m", "property": "band gap", "method": {"name": "HSE06, without phonons or spin–orbit coupling", "program": "The DFT code, with its own PAW data", "known_error": "We have no test on such magnets, and in our tests on four magnetic dioxides of actinides HSE06 missed the measured gap by 0.3 eV on average."}, "notes": ["HSE06 with spin–orbit coupling isn't set up here for magnets.", "Spin–orbit coupling, which is left out, splits a partly filled f shell, and may change this gap markedly.", "The remaining notes are on the crystal's structure and ground state.", "A partly filled 5f shell has several states in r²SCAN, and a calculation can end in one that is up to 0.1 eV per atom above the lowest, with another gap and another ranking of the magnetic orders.", "r²SCAN+rVV10 can give a metal moments that are too large, or that the real one lacks, and can choose the wrong order."], "caution": "The crystal's structure or ground state is in some doubt; see the notes after the results.", "values": {"band_gap_eV": 0.46, "gap_type": null, "least_direct_gap_eV": null, "band_gap_with_spin_orbit_eV": null}, "structure": {"cell": {"a": 8.184, "c": 22.717}, "sites": [["Rb", "3a", 0, 0, 0], ["Rb", "9e", 0.5, 0, 0], ["Cd", "3b", 0, 0, 0.5], ["Pu", "9d", 0.5, 0, 0.5], ["S", "6c", 0, 0, 0.2323], ["S", "18h", 0.1659, 0.8341, 0.1025]], "relaxed_in": "r²SCAN+rVV10", "starting_structure": "a calculated one from the Alexandria database"}, "ground_state": {"method": "r²SCAN+rVV10", "program": "dft", "energy_above_hull_meV_per_atom": 3, "band_gap_eV": 0.0, "band_gap_with_spin_orbit_eV": 0.0, "magnetic_order": "ferromagnetic", "kind_of_order_is_decided_in_this_method": false}, "notes_on_the_results": {"notes": ["By itself the majority spin has a gap of 0.46 eV, and the minority spin one of 3.21.", "The band edges were sought over the whole zone, but the least direct gap wasn't.", "HSE06's state is the lowest that the DFT code found in a search among other orbitals, spin states and valences, in the ground state's cell and magnetic order.", "It lies 1.4 meV per atom below the state that HSE06 reaches without a search, which has no gap.", "So the result hangs on a very small difference in energy.", "Atoms of Pu whose moments are alike in size in r²SCAN+rVV10, at about 4.51 μB, have from 4.38 to 4.82 μB in it.", "Its electrons have less symmetry than the structure, which wasn't relaxed in that state.", "A distortion would probably widen the gap.", "The search can miss a lower state, and doesn't try orders of the charges or orbitals that need a larger cell.", "The gap is from a k-mesh of 36 points, and is 5% narrower on one of 96.", "The remaining notes are on the crystal's structure and ground state.", "The crystal's relaxation began in space group C2/m with 16 atoms in the primitive cell, and ended within 0.03 Å of the higher symmetry of space group R-3m.", "The ground state's moments on plutonium are the spins alone, without the orbital moments that spin–orbit coupling brings. The real moments on plutonium, and their order, may be quite different, or they may vanish.", "The magnetic order is undecided, since the lowest states are too close to rank with confidence.", "The ground state's Fermi level lies less than 0.1 eV below a gap of about 0.4 eV, with 1 hole between them for every 16 atoms. r²SCAN puts the filled 5f levels of plutonium too high and the empty ones too low, which can close a gap, and then makes its magnetic order unreliable."]}, "run_times": {"this_property": ["HSE06 single point (16 atoms, 36 k-points, spin-polarised): 2.0 min on 16 vCPUs (Intel Xeon).", "HSE06 search for a lower state of the electrons (16 atoms, 36 k-points, spin-polarised): 31 min on 16 vCPUs (Intel Xeon).", "HSE06 single point with a search for the band edges (16 atoms, 36 k-points, spin-polarised): 55 s on 16 vCPUs (Intel Xeon).", "HSE06 single point with a search for the band edges, on a denser k-mesh (16 atoms, 96 k-points, spin-polarised): 8.6 min on 16 vCPUs (Intel Xeon).", "Together these used 11 vCPU-hours."]}}